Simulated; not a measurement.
{"formula": "ZrPtGe", "space_group": "Pnma", "property": "Seebeck coefficient against doping and temperature", "of": {"carriers": "electrons"}, "method": {"name": "Boltzmann equation at a constant relaxation time, on HSE06's bands with spin–orbit coupling, as our own script fitted them to its levels and r²SCAN's", "program": "The DFT code and BoltzTraP2 26.3.1", "known_error": "In our tests on five undoped semimetals at 300 K, it had the wrong sign in two, and missed the measured coefficients by 8 to 79 μV/K, while it gave another, Fe₂VAl, a false gap of about 1 eV. In later tests with the DFT code on ScAs and WSi₂, whose bands overlap by over 1 eV, it had the right signs, and missed their small coefficients by up to 7 μV/K. Our only test on a doped crystal whose bands overlap by over 0.1 eV in r²SCAN was Cu₃SbSe₄, which is really a semiconductor, and there it missed measured coefficients by up to 370 μV/K."}, "notes": ["BoltzTraP2 interpolated the bands from 660 k-points that symmetry leaves distinct, and misses further points near the edges by about 3 meV.", "Each mass is that of one parabolic band with as many electrons and the same conductivity or Seebeck coefficient. Those are of the electrons alone, and count the undoped crystal's own among them.", "The values without an axis are for grains of all orientations side by side.", "While one sign of carrier conducts, the coefficient depends on how the relaxation time changes with energy, and not on its length. The second set of values has scattering in proportion to the density of states, which in doped crystals missed measurements by more, nearly always falling short, and sometimes had the wrong sign. Among undoped semimetals it had the measured sign in CoSi, NbP, NbAs, TaAs and ScAs, but on r²SCAN's bands not in Fe₂VAl.", "Doping only moves the Fermi level in the static crystal's bands, which is crude at 10²¹ per cm³. Phonon drag and polarons are left out, and whether the crystal can be so doped or so heated isn't calculated.", "The remaining notes are on the crystal's structure and ground state.", "A real form can lie above another if it is made at high pressure or temperature. DFT can also misrank two forms, as r²SCAN puts rutile above anatase, and hcp Co above bcc."], "caution": "Some of these results are doubtful; see the notes after them.", "values": {"net_doping_per_cm3": [1e+18, 1e+19, 1e+20, 1e+21], "seebeck_coefficient_microvolt_per_K": {"300 K": [-25, -27, -35, -21], "600 K": [-25, -27, -40, -43], "900 K": [-24, -25, -37, -62]}, "seebeck_coefficient_with_scattering_by_density_of_states_microvolt_per_K": {"300 K": [-19, -19, -20, 3], "600 K": [-31, -30, -28, 8], "900 K": [-35, -35, -31, 6]}, "seebeck_coefficient_by_axis_microvolt_per_K": {"a": {"300 K": [20, 20, 16, -38], "600 K": [42, 41, 29, -66], "900 K": [46, 45, 32, -77]}, "b": {"300 K": [-36, -36, -39, -20], "600 K": [-45, -46, -54, -38], "900 K": [-44, -45, -53, -53]}, "c": {"300 K": [-59, -62, -68, -15], "600 K": [-51, -53, -68, -40], "900 K": [-46, -48, -59, -68]}}, "conductivity_over_relaxation_time_1e18_per_ohm_m_s": {"300 K": [18, 18, 21, 52], "600 K": [21, 21, 23, 50], "900 K": [27, 27, 28, 47]}, "conductivity_over_relaxation_time_by_axis_1e18_per_ohm_m_s": {"a": {"300 K": [15, 15, 14, 22], "600 K": [16, 16, 15, 22], "900 K": [18, 18, 18, 22]}, "b": {"300 K": [26, 26, 32, 83], "600 K": [31, 31, 35, 78], "900 K": [38, 38, 41, 72]}, "c": {"300 K": [12, 12, 17, 51], "600 K": [17, 17, 20, 49], "900 K": [23, 23, 25, 47]}}, "undoped_seebeck_coefficient_microvolt_per_K": {"300 K": -25, "600 K": -25, "900 K": -24}, "undoped_seebeck_coefficient_with_scattering_by_density_of_states_microvolt_per_K": {"300 K": -19, "600 K": -31, "900 K": -35}, "undoped_seebeck_coefficient_by_axis_microvolt_per_K": {"a": {"300 K": 20, "600 K": 42, "900 K": 46}, "b": {"300 K": -35, "600 K": -45, "900 K": -44}, "c": {"300 K": -59, "600 K": -51, "900 K": -46}}, "undoped_conductivity_over_relaxation_time_1e18_per_ohm_m_s": {"300 K": 18, "600 K": 21, "900 K": 27}, "undoped_conductivity_over_relaxation_time_by_axis_1e18_per_ohm_m_s": {"a": {"300 K": 15, "600 K": 16, "900 K": 18}, "b": {"300 K": 26, "600 K": 31, "900 K": 38}, "c": {"300 K": 12, "600 K": 17, "900 K": 23}}, "undoped_carriers_of_each_sign_per_cm3": {"300 K": 8.3e+19, "600 K": 1.3e+20, "900 K": 2.2e+20}, "fermi_level_above_the_conduction_band_bottom_eV": {"300 K": [0.08, 0.09, 0.12, 0.36], "600 K": [0.09, 0.09, 0.12, 0.34], "900 K": [0.1, 0.1, 0.13, 0.32]}, "conductivity_mass_in_electron_masses": {"300 K": [0.26, 0.26, 0.28, 0.55], "600 K": [0.31, 0.31, 0.33, 0.57], "900 K": [0.4, 0.4, 0.41, 0.63]}, "seebeck_mass_in_electron_masses": {"300 K": [0.76, 0.76, 0.75, 0.69], "600 K": [0.74, 0.74, 0.73, 0.76], "900 K": [0.76, 0.76, 0.77, 0.86]}, "highest_power_factor_over_relaxation_time_1e10_W_per_m_K2_s": {"300 K": 2.9, "600 K": 9.2, "900 K": 18}, "doping_at_that_power_factor_per_cm3": {"300 K": 2e+20, "600 K": 7e+20, "900 K": 1e+21}, "seebeck_coefficient_at_that_power_factor_microvolt_per_K": {"300 K": -35, "600 K": -46, "900 K": -62}, "overlap_of_these_bands_eV": 0.26}, "structure": {"cell": {"a": 6.694, "b": 3.987, "c": 7.699}, "sites": [["Zr", "4c", 0.0271, 0.25, 0.1831], ["Pt", "4c", 0.1443, 0.25, 0.5642], ["Ge", "4c", 0.2543, 0.25, 0.8791]], "relaxed_in": "r²SCAN", "starting_structure": "a measured one from the Crystallography Open Database"}, "ground_state": {"method": "r²SCAN", "program": "dft", "energy_above_hull_meV_per_atom": 58, "magnetic_order": "none"}, "notes_on_the_results": {"notes": ["The bands are r²SCAN's, corrected by a fit to HSE06's own levels at 54 k-points. Near the edges the fit misses a point that is left out of it by about 9 meV, on average.", "The bands have an overlap of 0.26 eV, against an overlap of 0.23 eV in r²SCAN with spin–orbit coupling. A narrow gap or an overlap can change much with the method, and these results with it.", "Within 0.3 eV of their bottom, the conduction bands have minima at a point near k = (0.38, 0, 0.42) (4 valleys) and at a point near k = (0, 0, 0.38) (2 valleys, 0.10 eV higher). Here k is in the reciprocal axes of the conventional cell. Valleys with a barrier of under 15 meV between them count as one.", "If the real crystal has a gap, even HSE06 may leave it too narrow or closed, since the structure was relaxed without one, which can move the bonds that set it.", "The undoped crystal's own electrons and holes change the coefficient by 10 μV/K or more up to 10²⁰ per cm³ at 300 K, up to 10²⁰ at 600 K and up to 10²¹ at 900 K, and the second set's often at heavier doping and lower temperature too. Those values hang on the overlap, and on giving electrons and holes the same relaxation time.", "The undoped values hang on the overlap, and the coefficient above all on the assumption that electrons and holes have the same relaxation time.", "The highest power factor is sought among the dopings of 10¹⁷ to 10²¹ per cm³ that give the coefficient the carriers' own sign, and leave the Fermi level within 0.5 eV of the overlap. At 900 K it is still rising at one of those limits. At 300, 600 and 900 K its coefficient is under 100 μV/K in size, so the carriers' own conduction of heat would leave a poor thermoelectric.", "The remaining notes are on the crystal's structure and ground state.", "The crystal lies 58 meV per atom above another structure of this formula, one built by analogy with a form of TiPtGe, in space group F-43m."]}, "run_times": {"this_property": ["r²SCAN+SOC single point with band energies, 13 runs (12 atoms, 270 k-points): from 28 s (bands at 12 k-points) to 53 s (bands at 83 k-points) on 16 vCPUs (AMD EPYC), summing to 9.3 min.", "Gaussian-process model of a hybrid's correction to the bands, 4 runs: 2 to 3 s each on 4 vCPUs (AMD EPYC), summing to 11 s.", "HSE06+SOC single point with band energies, 7 runs (12 atoms, 45 k-points, bands at 6 k-points, light settings): 4.9 to 7.3 min each on 32 vCPUs, summing to 40 min.", "BoltzTraP2, band interpolation and Boltzmann transport (12 atoms, 10 bands, 660 irreducible k-points): 27 s on 4 vCPUs (AMD EPYC).", "BoltzTraP2, band interpolation and search for valleys (12 atoms, 10 bands, 660 irreducible k-points): 23 s on 4 vCPUs (AMD EPYC).", "Together these used 24 vCPU-hours."]}}